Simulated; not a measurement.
{"formula": "Hf4Ti3Nb", "space_group": "Pmm2", "property": "orbital make-up of the electronic states", "method": {"name": "r²SCAN, with Löwdin's projections of the states", "program": "our DFT code", "known_error": "In our tests on 61 crystals, our DFT code and VASP agreed within 0.05 eV on a centre and 1 point on a share nine times in ten, but another choice of orbitals often changes a share by 10 to 60% of itself, and typically moves a centre by 0.1 eV, or by 0.3 for an early metal's d and 0.7 for a metal's p."}, "notes": ["Our DFT code projects the states on free atoms' orbitals, made orthogonal by Löwdin's method, and our own script averages over energy, so counts and shares are approximate.", "A shell's centre is the mean energy of the middle 80% of its filled states, over all its element's atoms, and its marks are the means around their 10% and 90% points. Its count includes its share of the bonds, so a formally empty shell has one too.", "Energies are from the Fermi level, and states are counted down to −17 eV. A shell may have gaps between its marks, so its centre is a mean and needn't be a level. Weight in a distant band can pull a mark far out, and the centre too.", "Densities of states are of both spins, and are converged to about 5%, except beside narrow peaks and in dips. Those at the Fermi level are averaged over about 0.1 eV, so beside a steep edge they take in its tail.", "The rest of the states lies in shells that aren't named, such as most elements' outer s, or in no orbital, as between the atoms. Most metals' empty p shells aren't projected on, so their neighbours' counts and shares take in part of that weight.", "These states are calculated without spin–orbit coupling, which would split Hf 5d."], "values": {"filled_shells": {"Hf 5d": {"electrons_per_atom": 3.0, "centre_eV": -1.77, "lower_mark_eV": -3.3, "upper_mark_eV": -0.5}, "Ti 3d": {"electrons_per_atom": 2.9, "centre_eV": -1.32, "lower_mark_eV": -2.8, "upper_mark_eV": -0.3}, "Nb 4d": {"electrons_per_atom": 4.4, "centre_eV": -1.82, "lower_mark_eV": -3.4, "upper_mark_eV": -0.5}}, "states_at_the_fermi_level_per_eV_per_atom": 0.89, "mean_states_per_eV_per_atom_in_ranges_from_the_fermi_level": {"−1.5 to 0 eV": 1.16, "−0.3 to 0 eV": 0.93, "0 to 0.3 eV": 1.03, "0 to 1.5 eV": 1.54}, "shares_at_the_fermi_level_percent": {"Ti 3d": 39, "Hf 5d": 38, "Nb 4d": 10, "the rest": 12}, "states_at_the_fermi_level_per_eV_per_atom_of_its_element": {"Hf 5d": 0.68, "Ti 3d": 0.93, "Nb 4d": 0.74}}, "structure": {"cell": {"a": 3.009, "b": 4.714, "c": 11.239}, "sites": [["Hf", "1a", 0, 0, 0], ["Hf", "1b", 0, 0.5, 0.3582], ["Hf", "1c", 0.5, 0, 0.5025], ["Hf", "1d", 0.5, 0.5, 0.8521], ["Ti", "1a", 0, 0, 0.74], ["Ti", "1b", 0, 0.5, 0.6171], ["Ti", "1c", 0.5, 0, 0.2434], ["Nb", "1d", 0.5, 0.5, 0.1122]], "relaxed_in": "r²SCAN", "starting_structure": "a calculated one from the Alexandria database"}, "ground_state": {"method": "r²SCAN", "program": "our DFT code", "energy_above_hull_meV_per_atom": 55, "magnetic_order": "none"}, "notes_on_the_results": {"notes": ["Within 1.5 eV of the Fermi level the density of states, per eV and atom and averaged over about 0.1 eV, is highest (2.04) at +1.25 eV. Within 1.5 eV of the Fermi level it is lowest (0.85) at −0.35 eV."]}, "run_times": {"this_property": ["Our DFT code, r²SCAN single point with density of states (8 atoms, 384 k-points, 1,848-point k-mesh for the density of states): 61 s on 16 vCPUs (AMD EPYC)."]}}